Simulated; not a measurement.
{"material": "amorphous SiO₂/largely crystalline HfO₂ with an oxide layer of 50% Mg and 50% U", "family": "dipole layers between amorphous silica and largely crystalline hafnia", "design": {"dopant": "U", "codopant": "Mg", "share": 50}, "added_cations_1e14_per_cm2": {"Mg": 3.63, "U": 3.63}, "method": "Learned potentials made this structure. NEP89 quenched the two films, and PET-MAD relaxed them, and then, with every mass set to 25 u, melted the middle of the stack at 5000 K, held it at 3200 K for 4.5 ps, cooled it to 1400 K in 9 ps and then to 100 K, and relaxed it. r²SCAN at 500 eV (PAW, Γ point, dipole correction) then relaxed it for up to 12 steps, towards 0.12 eV/Å. Atoms tagged 0 stayed where the potentials put them, and those tagged 2 moved as one body. The undoped stacks' and crystalline oxides' values were calculated beforehand in the DFT code, with the same PAW files. A threshold shift is the vacuum step of a blank, which is the same stack with a layer of HfO₂, less this stack's.", "check_against_measurements": "This method missed its check: for six elements, differences between mean shifts were 0.32 V off, where 0.25 was allowed and predicting no change gives 0.44. That supports a large change's direction, and not its size. The other quantities are unchecked. No measured shift was compared for U.", "limits": "There is no silicon channel, gate metal or fixed charge, and the layer was put at the interface by hand. The potentials have no explicit long-range electrostatics. PET-MAD's energies favour large dipoles more than r²SCAN's do, so it probably exaggerates differences between layers. The slab's free faces can set its gap. The melt's height is fixed by an assumed volume for each oxide, which the added thickness mostly repeats.", "note": "This is one small glass. Its step scatters from glass to glass by 0.6 to 1.2 V, depending on the layer, so only the mean of many is a prediction. A state's shares are as the DFT code divides it among the atoms, and another division would give other shares.", "zero_of_the_shifts": "The blank only adds HfO₂ to HfO₂, which should shift nothing, yet its vacuum step lies 0.26 ± 0.05 V from that of the stack with no layer, for an unknown cause. So the zero of these shifts is unsure by about that much, and those from the blank were mostly more negative than the measured ones.", "threshold_shift_of_all_cells_V": {"mean": -0.366, "standard_error": 0.068, "cells": 126, "mean_from_the_stack_with_no_layer": -0.092}, "r2SCAN": {"vacuum_step_hafnia_less_silica_eV": -1.646, "slab_gap_eV": 0.415, "highest_filled_state_shares": {"Si": 0.04, "O": 0.94, "Hf": 0.0, "Mg": 0.02, "U": 0.0}, "lowest_empty_state_shares": {"Si": 0.0, "O": 0.08, "Hf": 0.0, "Mg": 0.0, "U": 0.92}, "threshold_shift_V": 0.172, "largest_force_left_eV_per_angstrom": 0.359, "dopants": {"Mg": {"effective_coordination_number": 4.08, "oxygen_bond_angstrom": 2.015, "share_of_its_oxygens_on_Si": 0.53, "share_of_its_oxygens_on_Hf": 0.47}, "U": {"effective_coordination_number": 4.9, "oxygen_bond_angstrom": 2.046, "share_of_its_oxygens_on_Si": 0.29, "share_of_its_oxygens_on_Hf": 0.57}}, "Si_O_Si_bridges": 39, "oxygens_on_one_Si": 18, "O_O_bonds": 0}, "structure_from_the_learned_potentials": {"cell_angstrom": [10.5, 10.5, 29.0], "elements": "Si Si O O O O O Si O O Si O O O Si O O O Si O O Si Si O O O O Si O O O O Si O Si O Si O Si O O O O O Si O Si Si Si O O Si Si O O O O O O Si O O O O O Si O Si Si O Si O O O O Hf O Hf Hf Hf O O O O O O Hf Hf Hf O O O Hf Hf Hf O O O O O Hf O O O O Hf Hf O O Hf O Hf O O O Hf Hf O O O Hf Hf O O Hf O Hf Hf O Hf O Hf O O O O O O O O O O O O O Mg O U O Mg O U O Mg O Mg O U O O O O U O O O O O", "tags": "000111010100000011001001000110110001111011011111100000000101101100010110222122122112112112122112112122221111222212121212121111222122111111112222111111111111111111111111", "positions_angstrom": [[7.484, 8.54, 6.254], [7.099, 0.85, 6.242], [1.597, 6.34, 5.911], [8.034, 0.544, 11.827], [4.787, 5.637, 11.957], [6.994, 8.603, 11.653], [4.735, 9.194, 8.92], [2.597, 8.896, 11.908], [6.748, 2.186, 5.376], [7.953, 2.615, 13.365], [2.865, 2.581, 6.378], [6.34, 3.605, 7.486], [8.898, 7.745, 6.3], [1.711, 3.65, 5.942], [1.023, 4.974, 6.553], [5.766, 0.5, 7.142], [10.009, 1.752, 16.054], [3.235, 9.786, 15.035], [5.43, 6.338, 6.017], [4.28, 2.982, 5.738], [8.096, 9.476, 16.394], [6.027, 9.98, 8.392], [9.657, 0.68, 8.072], [9.882, 2.51, 11.497], [5.428, 6.012, 7.632], [2.886, 7.628, 7.868], [1.308, 4.886, 8.155], [6.816, 3.723, 13.054], [1.174, 6.333, 10.532], [9.919, 5.189, 6.361], [6.605, 0.14, 9.714], [0.988, 5.588, 13.069], [6.574, 5.019, 8.269], [10.076, 2.051, 8.867], [5.82, 3.424, 5.945], [1.589, 3.006, 10.281], [0.205, 0.788, 14.923], [3.576, 1.609, 10.597], [1.297, 5.618, 14.669], [6.456, 7.503, 5.587], [4.03, 4.053, 9.92], [9.949, 4.553, 9.812], [7.07, 8.876, 7.802], [1.402, 8.034, 12.495], [5.24, 4.543, 10.912], [6.426, 4.973, 9.857], [0.571, 6.728, 11.999], [4.481, 9.72, 13.967], [8.926, 1.647, 12.504], [3.097, 2.569, 7.978], [2.08, 8.963, 5.782], [1.762, 10.338, 6.612], [2.645, 7.499, 6.263], [8.332, 1.097, 7.262], [2.472, 10.2, 8.056], [7.482, 9.965, 5.442], [10.321, 6.966, 8.312], [2.686, 8.748, 10.323], [4.007, 6.961, 5.574], [0.438, 5.737, 9.241], [3.973, 8.695, 12.763], [2.395, 1.121, 5.858], [9.525, 10.044, 9.16], [5.984, 6.832, 14.235], [0.201, 0.15, 6.942], [9.241, 6.435, 7.19], [7.943, 5.784, 7.882], [10.444, 3.019, 10.072], [3.154, 8.936, 8.79], [2.108, 10.472, 12.227], [3.083, 2.804, 9.581], [5.884, 4.93, 5.289], [5.783, 4.268, 21.694], [5.786, 7.768, 21.688], [8.311, 0.774, 21.888], [0.921, 7.651, 19.427], [8.308, 7.773, 21.885], [4.527, 0.768, 23.271], [5.871, 0.888, 19.568], [9.776, 4.27, 23.283], [3.057, 7.765, 21.878], [3.529, 3.382, 16.311], [8.366, 7.805, 14.462], [0.536, 0.781, 21.69], [7.512, 5.13, 12.761], [10.023, 6.126, 19.329], [4.528, 4.266, 23.277], [7.678, 7.13, 12.718], [8.206, 9.496, 18.429], [5.817, 2.52, 23.651], [4.282, 5.301, 18.803], [0.532, 4.268, 21.7], [9.777, 7.771, 23.272], [8.81, 2.21, 17.703], [0.747, 4.336, 19.414], [3.377, 2.514, 23.706], [1.574, 9.545, 19.972], [0.474, 2.557, 18.105], [0.568, 9.523, 23.634], [7.345, 2.319, 16.091], [1.945, 9.519, 22.167], [0.535, 7.767, 21.69], [3.061, 0.771, 21.881], [3.378, 9.516, 23.692], [5.284, 5.551, 16.383], [1.515, 2.949, 16.428], [5.707, 4.22, 19.593], [2.888, 5.776, 15.056], [8.627, 6.026, 23.705], [9.78, 0.772, 23.275], [5.788, 0.778, 21.692], [1.941, 2.518, 22.18], [5.837, 9.419, 14.79], [5.816, 9.519, 23.639], [7.075, 9.723, 20.046], [7.193, 6.021, 22.177], [0.966, 0.903, 19.415], [8.308, 4.271, 21.897], [0.564, 6.846, 15.393], [3.378, 6.021, 23.703], [8.291, 5.619, 18.47], [7.195, 9.523, 22.175], [1.756, 4.736, 17.669], [8.425, 6.437, 16.636], [9.724, 8.148, 15.913], [6.958, 2.509, 20.135], [4.526, 7.766, 23.267], [1.94, 6.015, 22.179], [8.63, 9.522, 23.703], [3.376, 6.024, 17.217], [0.567, 6.023, 23.651], [7.193, 2.522, 22.182], [6.934, 4.096, 17.896], [7.202, 0.787, 17.998], [6.776, 7.881, 17.868], [9.912, 8.415, 18.107], [7.039, 5.788, 19.982], [1.784, 2.599, 20.119], [4.936, 2.507, 18.605], [3.193, 3.442, 13.075], [8.629, 2.521, 23.711], [5.816, 6.02, 23.643], [0.569, 2.518, 23.654], [3.057, 4.267, 21.894], [0.717, 4.205, 15.207], [6.78, 0.332, 15.875], [9.229, 3.865, 18.834], [2.746, 1.769, 12.586], [9.515, 7.079, 11.908], [8.223, 9.643, 10.424], [4.4, 7.956, 16.648], [6.486, 7.372, 16.003], [9.542, 0.608, 18.854], [4.458, 5.368, 13.85], [4.421, 10.068, 18.751], [6.139, 0.068, 11.609], [0.299, 9.77, 15.416], [3.427, 9.694, 17.109], [4.965, 1.067, 16.287], [5.75, 3.788, 14.322], [1.671, 1.567, 14.728], [2.27, 7.72, 17.898], [5.476, 3.067, 16.433], [4.699, 0.602, 13.092], [1.865, 5.978, 20.084], [5.914, 3.264, 11.748], [9.973, 0.918, 13.507], [2.107, 0.635, 17.635]]}, "structure_after_r2SCAN": {"cell_angstrom": [10.5, 10.5, 29.0], "elements": "Si Si O O O O O Si O O Si O O O Si O O O Si O O Si Si O O O O Si O O O O Si O Si O Si O Si O O O O O Si O Si Si Si O O Si Si O O O O O O Si O O O O O Si O Si Si O Si O O O O Hf O Hf Hf Hf O O O O O O Hf Hf Hf O O O Hf Hf Hf O O O O O Hf O O O O Hf Hf O O Hf O Hf O O O Hf Hf O O O Hf Hf O O Hf O Hf Hf O Hf O Hf O O O O O O O O O O O O O Mg O U O Mg O U O Mg O Mg O U O O O O U O O O O O", "tags": "000111010100000011001001000110110001111011011111100000000101101100010110222122122112112112122112112122221111222212121212121111222122111111112222111111111111111111111111", "positions_angstrom": [[7.484, 8.54, 6.254], [7.099, 0.85, 6.242], [1.597, 6.34, 5.911], [8.087, 0.423, 11.875], [4.783, 5.664, 11.949], [7.01, 8.524, 11.49], [4.735, 9.194, 8.92], [2.605, 8.883, 11.885], [6.748, 2.186, 5.376], [7.865, 2.528, 13.341], [2.865, 2.581, 6.378], [6.34, 3.605, 7.486], [8.898, 7.745, 6.3], [1.711, 3.65, 5.942], [1.023, 4.974, 6.553], [5.766, 0.5, 7.142], [10.13, 1.704, 15.996], [3.387, 9.733, 15.022], [5.43, 6.338, 6.017], [4.28, 2.982, 5.738], [8.14, 9.409, 16.216], [6.027, 9.98, 8.392], [9.657, 0.68, 8.072], [9.699, 2.599, 11.411], [5.428, 6.012, 7.632], [2.886, 7.628, 7.868], [1.308, 4.886, 8.155], [6.835, 3.731, 12.994], [1.281, 6.303, 10.48], [9.919, 5.189, 6.361], [6.626, 0.151, 9.703], [0.969, 5.529, 12.992], [6.574, 5.019, 8.269], [10.076, 2.051, 8.867], [5.82, 3.424, 5.945], [1.547, 2.99, 10.31], [0.326, 0.861, 14.788], [3.533, 1.613, 10.557], [1.348, 5.553, 14.572], [6.456, 7.503, 5.587], [3.973, 4.079, 9.945], [9.942, 4.597, 9.793], [7.07, 8.876, 7.802], [1.469, 7.965, 12.509], [5.208, 4.564, 10.901], [6.405, 4.975, 9.856], [0.637, 6.694, 11.92], [4.538, 9.772, 13.861], [8.899, 1.647, 12.443], [3.097, 2.569, 7.978], [2.08, 8.963, 5.782], [1.762, 10.338, 6.612], [2.645, 7.499, 6.263], [8.332, 1.097, 7.262], [2.472, 10.2, 8.056], [7.482, 9.965, 5.442], [10.321, 6.966, 8.312], [2.656, 8.751, 10.309], [4.007, 6.961, 5.574], [0.454, 5.752, 9.223], [4.01, 8.726, 12.693], [2.395, 1.121, 5.858], [9.572, 10.039, 9.154], [6.139, 6.975, 14.007], [0.201, 0.15, 6.942], [9.241, 6.435, 7.19], [7.943, 5.784, 7.882], [10.396, 3.056, 10.041], [3.154, 8.936, 8.79], [2.063, 10.439, 12.207], [3.037, 2.842, 9.558], [5.884, 4.93, 5.289], [5.976, 4.404, 21.51], [5.978, 7.905, 21.504], [8.503, 0.911, 21.705], [1.111, 7.776, 19.214], [8.5, 7.909, 21.702], [4.719, 0.904, 23.088], [6.12, 0.959, 19.422], [9.969, 4.407, 23.1], [3.249, 7.901, 21.695], [3.688, 3.508, 16.21], [8.514, 7.905, 14.226], [0.728, 0.917, 21.506], [7.608, 5.09, 12.687], [10.141, 6.298, 19.106], [4.72, 4.402, 23.093], [7.764, 7.097, 12.536], [8.391, 9.492, 18.262], [6.009, 2.656, 23.468], [4.395, 5.336, 18.629], [0.725, 4.404, 21.517], [9.969, 7.908, 23.089], [8.977, 2.251, 17.641], [0.778, 4.46, 19.295], [3.57, 2.65, 23.522], [1.755, 9.658, 19.759], [0.539, 2.66, 18.035], [0.761, 9.659, 23.451], [7.445, 2.426, 16.046], [2.137, 9.655, 21.984], [0.727, 7.903, 21.506], [3.253, 0.907, 21.697], [3.57, 9.652, 23.509], [5.273, 6.024, 16.169], [1.692, 2.929, 16.395], [5.871, 4.372, 19.45], [2.925, 5.823, 14.944], [8.819, 6.162, 23.521], [9.972, 0.908, 23.091], [5.98, 0.914, 21.508], [2.133, 2.654, 21.996], [6.012, 9.552, 14.465], [6.009, 9.655, 23.455], [7.271, 9.821, 19.88], [7.385, 6.157, 21.993], [1.12, 1.022, 19.311], [8.501, 4.408, 21.714], [0.593, 6.746, 15.346], [3.571, 6.157, 23.519], [8.372, 5.87, 18.25], [7.388, 9.659, 21.992], [1.847, 4.752, 17.538], [8.416, 6.36, 16.229], [9.903, 8.219, 15.663], [7.162, 2.646, 19.892], [4.718, 7.902, 23.083], [2.133, 6.152, 21.996], [8.822, 9.658, 23.52], [3.378, 6.029, 17.125], [0.76, 6.159, 23.467], [7.385, 2.658, 21.998], [6.906, 4.42, 17.646], [7.39, 0.756, 17.798], [7.309, 7.74, 17.924], [10.166, 8.533, 17.8], [7.216, 5.854, 19.845], [1.943, 2.748, 19.942], [5.161, 2.631, 18.38], [3.19, 3.393, 12.94], [8.821, 2.657, 23.527], [6.009, 6.156, 23.46], [0.761, 2.654, 23.47], [3.25, 4.403, 21.711], [0.862, 4.111, 15.11], [6.904, 0.38, 15.703], [9.272, 4.032, 18.582], [2.692, 1.754, 12.475], [9.6, 7.074, 11.737], [8.25, 9.614, 10.351], [5.044, 8.645, 16.844], [6.721, 7.509, 15.796], [9.707, 0.669, 18.773], [4.606, 5.607, 13.867], [4.44, 10.452, 18.83], [6.185, -0.041, 11.584], [0.413, 9.804, 15.128], [3.664, 9.974, 17.078], [5.066, 1.05, 16.214], [5.809, 3.913, 14.302], [1.821, 1.579, 14.641], [2.542, 7.794, 17.704], [5.623, 3.182, 16.373], [4.608, 0.668, 12.986], [1.99, 6.091, 19.87], [5.879, 3.286, 11.736], [10.117, 1.115, 13.384], [2.226, 0.875, 17.44]]}, "run_times": ["melt and quench of 2 cells with the learned potential PET-MAD, 64 runs (168 atoms): 2,465 to 4,937 s each on 4 vCPUs (AMD EPYC, Intel Xeon).", "r²SCAN relaxation, 128 runs (168 atoms): 427 to 2,432 s each on 16 vCPUs (AMD EPYC, Intel Xeon).", "HSE06 single point, 4 runs (168 atoms): 837 to 1,033 s each on 16 vCPUs (AMD EPYC)."]}